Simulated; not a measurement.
{"formula": "Rh8SnSb2", "space_group": "Immm", "property": "Mössbauer parameters", "of": {"nucleus": "121Sb"}, "method": {"name": "r²SCAN", "program": "dft", "known_error": "In our tests its isomer shifts missed 16 measured ones by 0.5 mm/s on average, and its quadrupole couplings missed 83 measured ones of various elements, three of them Sb's, by 10% in the median."}, "notes": ["The parameters are for atoms at rest. Velocities are for the γ ray of 37.13 keV. The coupling is eQVzz, for the ground level's tabulated quadrupole moment Q of −543 mb (Stone, IAEA, INDC(NDS)-0833, 2021).", "The isomer shift is against InSb, from the density at the nucleus by a straight line that is fitted to the measured shifts of 16 sites. In our tests that line put InSb itself at +0.47 mm/s, and not at zero. How well it ranks similar crystals hasn't been tested.", "Spin–orbit coupling is left out, which can move the gradients at and beside Sn and Sb. In our tests it moved some heavy elements' by next to nothing, and Bi's in Bi₂Se₃ by over half."], "values": {"sites": {"Sb": {"isomer_shift_mm_per_s": 2.17, "quadrupole_coupling_mm_per_s": 3.18, "Vzz_1e21_V_per_m2": -7.26, "asymmetry": 0.45, "Vzz_axis": "along b"}}}, "structure": {"cell": {"a": 3.979, "b": 7.356, "c": 12.073}, "sites": [["Rh", "4g", 0, 0.2479, 0], ["Rh", "4i", 0, 0, 0.167], ["Rh", "8l", 0, 0.2507, 0.3299], ["Sn", "2b", 0, 0.5, 0.5], ["Sb", "4j", 0.5, 0, 0.3417]], "relaxed_in": "r²SCAN", "starting_structure": "a calculated one from the Alexandria database"}, "ground_state": {"method": "r²SCAN", "program": "dft", "energy_above_hull_meV_per_atom": 51, "magnetic_order": "none"}, "notes_on_the_results": {"notes": ["By Löwdin's projections, Sb's valence shell holds 1.52 s and 3.25 p electrons, of which the p orbital along the axis of Vzz holds 1.12 electrons, and the two across it 1.06 each on average. These counts move charge from anions to cations, so they compare only between sites with like neighbours, and to about 0.03 electron. In our tests an imbalance of under 0.2 electron followed the gradient poorly. In a few test crystals an s electron was worth about −19 mm/s of shift, and a p electron +1."]}, "run_times": {"this_property": ["r²SCAN single point with electric field gradients (11 atoms, 1,080 k-points): 21 s on 16 vCPUs (Intel Xeon).", "r²SCAN single point with electric field gradients (11 atoms, 540 k-points): 17 s on 4 vCPUs (AMD EPYC).", "r²SCAN single point (11 atoms, 540 k-points): 29 s on 4 vCPUs (AMD EPYC).", "Together these used 8.7 vCPU-minutes."]}}